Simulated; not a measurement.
{"formula": "NaCeP2Se6", "space_group": "P2_1/c", "property": "relaxed structure and ground state", "method": {"name": "r²SCAN0", "program": "dft", "in_general": "The crystal is relaxed with density functional theory in a plane-wave PAW code, using r²SCAN0, a hybrid of r²SCAN with a quarter of exact exchange, with spin. DFT starts from a learned potential's guess (PET-MAD or PET-OMat) where that lies near the starting structure, and from the starting structure too where the guess goes far. A few collinear magnetic orders are tried wherever a moment survives, and the relaxation keeps the starting symmetry unless such an order lowers it. All this is at 0 K, for perfectly ordered crystals, without zero-point energy, spin–orbit coupling, a Hubbard U or long-range dispersion forces. Here r²SCAN relaxes each crystal first and searches its magnetic orders. r²SCAN0 then relaxes it again on a coarser k-mesh, and its energy is corrected to the usual mesh by the change that r²SCAN shows between the two. In HSE06, where we tested it, that leaves an error of about 2 meV per atom in an insulator, and up to 20 in a metal. Where both functionals give a crystal no moments and a gap of over 0.15 eV, and r²SCAN shows that the coarser mesh displaces its structure, that is corrected in the same way.", "caveats": ["Elemental Ce has several states of the f electrons in r²SCAN0, and we haven't checked that the lowest is found. So a formation energy is less sure than usual."]}, "notes": ["Ce's 4f electrons are in the valence. Functionals often place such levels poorly, and we haven't tested r²SCAN0 on them.", "Elemental Ce has several states of the f electrons in r²SCAN0, and we haven't checked that the lowest is found. So a formation energy is less sure than usual."], "values": {"volume_Å3_per_atom": 26.08, "density_g_per_cm3": 4.45, "formation_energy_eV_per_atom": -1.039, "band_gap_eV": 3.97, "least_direct_gap_eV": 3.97, "magnetic_order": "ferromagnetic", "net_spin_moment_μB_per_formula_unit": 1.0, "largest_atomic_spin_moment_μB": 1.0}, "structure": {"cell": {"a": 12.414, "b": 7.75, "c": 11.764, "beta": 112.81}, "sites": [["Na", "4e", 0.1458, 0.1103, 0.3687], ["Ce", "4e", 0.3443, 0.6077, 0.5851], ["P", "4e", 0.1965, 0.611, 0.2399], ["P", "4e", 0.321, 0.0972, 0.7436], ["Se", "4e", 0.0918, 0.5043, 0.3313], ["Se", "4e", 0.1191, 0.6959, 0.0504], ["Se", "4e", 0.2108, 0.2096, 0.1206], ["Se", "4e", 0.3088, 0.683, 0.8478], ["Se", "4e", 0.4059, 0.19, 0.9322], ["Se", "4e", 0.4485, 0.5254, 0.1831]], "relaxed_in": "r²SCAN0", "starting_structure": "a measured one from the Crystallography Open Database", "before_relaxation": {"space_group": "P2_1/c", "cell": {"a": 12.142, "b": 7.698, "c": 11.74, "beta": 111.55}, "sites": [["Na", "4e", 0.1402, 0.1071, 0.3767], ["Ce", "4e", 0.3431, 0.6059, 0.5885], ["P", "4e", 0.1934, 0.6123, 0.249], ["P", "4e", 0.3186, 0.0991, 0.7478], ["Se", "4e", 0.0863, 0.5017, 0.3432], ["Se", "4e", 0.1132, 0.7015, 0.0594], ["Se", "4e", 0.2031, 0.2074, 0.1269], ["Se", "4e", 0.3101, 0.6794, 0.8541], ["Se", "4e", 0.4062, 0.1951, 0.9365], ["Se", "4e", 0.4485, 0.5257, 0.182]]}}, "measured": ["Measured at an unlisted temperature: a = 12.142 Å, b = 7.698 Å, c = 11.740 Å and β = 111.55° (Aitken et al., Inorganic Chemistry, 2001; COD 4317421). The relaxed volume is 2.2% larger. In the measured cell, the relaxed fractional coordinates put every atom within 0.18 Å of its measured place."], "notes_on_the_results": {"notes": ["Relaxed NaCeP₂Se₆: space group P2_1/c, 40 atoms in the primitive cell, 26.08 Å³ per atom, 4.45 g/cm³", "Neighbours: Na has 7 Se at 3.09 to 3.40 Å [1 more Se at 3.82 Å]. Ce has 9 Se at 3.07 to 3.48 Å. P1 and P2 have 3 Se at 2.15 to 2.19 Å and 1 P at 2.22 Å. Se1 has 1 P at 2.15 Å, 2 Na at 3.09 and 3.12 Å and 1 Ce at 3.48 Å. Se2 has 1 P at 2.16 Å, 1 Ce at 3.07 Å and 1 Na at 3.30 Å. Se3 has 1 P at 2.16 Å, 1 Ce at 3.08 Å and 2 Na at 3.09 and 3.40 Å. Se4 and Se5 have 1 P at 2.17 to 2.18 Å, 2 Ce at 3.11 to 3.34 Å and 1 Na at 3.12 to 3.39 Å. Se6 has 1 P at 2.19 Å and 2 Ce at 3.11 and 3.15 Å. The shortest Ce–P distance is 3.75 Å and Na–P 3.81 Å.", "Formation energy: −1.039 eV per atom, from bcc Na (space group Im-3m), distorted fcc Ce (space group I4/mmm, ferromagnetic in the lowest state that our search found in r²SCAN0), black P (space group Cmce; measured enthalpies usually start from red P or else from white P, which lies higher) and trigonal Se (space group P3_121).", "Magnetism: ferromagnetic, with a net moment of 1.00 μB per formula unit (μ₀M = 0.045 T). The pairs that Se bridges at over 140° are Ce–Se–Ce at 6.28 Å (154°). The moments within atomic spheres, whose radii are about 0.4 of each atom's shortest bond and so grow with it, are Ce 1.00 μB. This order is the lowest that a search in r²SCAN found from 14 collinear starts. r²SCAN0 didn't give both parallel and opposed spins in states that can be compared, so no energy between orders is given. In r²SCAN itself, the best order with opposed spins lies within 0.1 meV per Ce of parallel spins.", "r²SCAN had relaxed the crystal to 26.04 Å³ per atom.", "Band gap (r²SCAN0): 3.97 eV, direct, at Γ. Both edges belong to the majority spin. On this structure r²SCAN's gap is 0.99 eV, and direct, at the zone-boundary point k = (0.5, 0, 0). Here k is in the reciprocal axes of the conventional cell."]}, "run_times": {"this_calculation": ["The learned potential PET-MAD, first guess at the structure, which DFT may not use (40 atoms): 13 s on 4 vCPUs (Intel Xeon).", "r²SCAN single point, 21 runs: from 41 s (40 atoms, 18 k-points, light settings) to 48 min (80 atoms, 30 k-points, spin-polarised) on 16 vCPUs, summing to 2.1 h.", "r²SCAN single point, 4 runs (spin-polarised): from 6.0 min (40 atoms, 60 k-points) to 22 min (80 atoms, 30 k-points) on 32 vCPUs (AMD EPYC), summing to 44 min.", "r²SCAN relaxation (40 atoms, 24 k-points, spin-polarised, 8 steps): 13 min on 16 vCPUs (AMD EPYC).", "r²SCAN0 single point, 2 runs (40 atoms, 2 k-points, spin-polarised): 45 to 75 min each on 16 vCPUs.", "r²SCAN0 single point (40 atoms, 9 k-points, spin-polarised): 61 min on 32 vCPUs (Intel Xeon).", "PBEsol+U single point, with its SCF unconverged, 3 runs (40 atoms, 4 k-points, spin-polarised): 8.7 to 12 min each on 4 vCPUs, summing to 30 min.", "PBEsol+U single point (40 atoms, 4 k-points, spin-polarised): 6.1 min on 16 vCPUs (AMD EPYC).", "PBEsol+U single point (40 atoms, 4 k-points, spin-polarised): 3.7 min on 4 vCPUs (AMD EPYC).", "PBEsol+U search for the lowest filling of the orbitals (40 atoms, 4 k-points, spin-polarised, light settings): 4.0 min on 4 vCPUs (AMD EPYC).", "r²SCAN0 relaxation (40 atoms, 2 k-points, spin-polarised, 8 steps): 6.9 h on 16 vCPUs (Intel Xeon).", "r²SCAN single point, with its SCF unconverged (40 atoms, 48 k-points, spin-polarised): 13 min on 16 vCPUs (Intel Xeon).", "r²SCAN single point with band energies, with its SCF unconverged, 2 runs (40 atoms, 48 k-points, spin-polarised): 9.8 min (bands at 63 k-points) and 16 min (bands at 16 k-points) on 16 vCPUs.", "r²SCAN single point with band energies (40 atoms, 48 k-points, bands at 63 k-points, spin-polarised): 20 min on 32 vCPUs (AMD EPYC).", "r²SCAN single point with band energies (40 atoms, 48 k-points, bands at 16 k-points, spin-polarised): 21 min on 16 vCPUs (Intel Xeon).", "r²SCAN0 single point with band energies (40 atoms, 9 k-points, bands at 1 k-point, spin-polarised): 81 min on 32 vCPUs (Intel Xeon).", "Together these used 309 vCPU-hours."]}}